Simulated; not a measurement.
{"step": "SiHCH2CHCH2* → SiCH2CHCH2* + H*", "face": "CoSi₂(111)", "about": "Part of a network of reactions for the thermal atomic layer deposition of CoSi2 on itself. The slab was cut from the crystal at rev-vdW-DF2's lattice (a = 5.349 Å), and is 10.7 Å thick, with its lowest 50% of atoms held and Si outermost. In rev-vdW-DF2 it had the lowest surface energy of 18 endings of 9 low-index faces that aren't polar, each in its smallest cell, at chemical potentials midway between those of the film's equilibria with its two neighbouring solids. In rev-vdW-DF2's tests of this slab with Cl, CO and an adatom, a finer k-mesh than the energies' moved an energy of adsorption by up to 0.02 eV (1.6%), a wider cell (where the site was the same) by 0.01 eV (1.2%), and more held layers by 0.09 eV (7.5%), where the percentages are of those energies' mean size.", "method": "Plane-wave PAW DFT in our DFT code. rev-vdW-DF2 made the structures and vibrations, from starts that learned potentials proposed, and r²SCAN+rVV10, optB88-vdW and RPBE are single points on those structures. optB88-vdW is close kin to rev-vdW-DF2, so their agreement shows little, and RPBE has no dispersion, so it binds large fragments too weakly. A star marks what is adsorbed. Each fragment is alone in its cell on a clean face, where a film that grows is crowded and rough. Energies are electronic, with no zero-point energy unless they say so. The slab is Co36Si72, with its lowest 54 atoms held, in a cell of 1.12 nm² by 27.5 Å, with a dipole correction. Its k-mesh is 2×2 shifted for structures and 3×3 shifted for energies, which are extrapolated from a Gaussian smearing of 0.2 eV. Each energy had a search for lower electronic states. rev-vdW-DF2's also tested for a magnet, and the other methods have spin only where it found one. Wavenumbers are with the slab held still, so by the reduced mass the stretch of a bond to one of its atoms is too low, by up to about half where that atom is much the lighter. Reactants and products are each at their lowest found, and apart, from runs that aren't among those timed here. Atoms count as bonded within 1.22 times the sum of their covalent radii plus 0.1 Å, and hollows of different stacking aren't told apart.", "search": "The learned potential PET-MAD began 18 scans and 40 guesses with the bonds half made, and refined the lowest, which it also tried at 24 other places. Another learned potential climbed from 32 copies of the lowest tops. DFT tried 3 of the lowest paths, and a lower one may exist. Moves between sites and conformers are taken to be faster than the step. One calculator jumped between all these structures, which is the likely cause of any warning on its trajectory's energy.", "known_errors": ["Against 15 barriers of small molecules on Ru, Rh, Ir and NiAl, derived from measurements (three are those of functionals that match molecular beams, one of them RPBE), the mean absolute error was 0.41 eV (46% of the mean size) in rev-vdW-DF2, 0.50 (55%) in r²SCAN+rVV10, 0.35 (39%) in optB88-vdW and 0.16 (18%) in RPBE. On average rev-vdW-DF2 put the 7 from the gas 0.56 eV (77%) too low, the 5 splittings on the surface 0.29 eV (31%) too low and the 3 recombinations 0.28 eV (22%) too high. In rev-vdW-DF2, 29 differences between them of over 0.2 eV (0.87 on average) were 58% off, and 86% had the right sign. So rev-vdW-DF2 missed our pass mark (0.2 eV and 25%, with differences under 50% off and 85% right in sign). RPBE met it. Trends between faces are barely tested. No measured case had a halogen, a precursor or a large ligand, or was on Mo or a silicide.", "A random 162 steps were searched again on PET-MAD alone, about three times as hard and from another seed. In rev-vdW-DF2 its top was over 0.1 eV lower (about 14% of a typical barrier) in 24, and that much higher in 11. Only 10 of the lower ones were converged saddles that lead to the products, and those were at most 0.5 eV lower.", "As a test of the program alone, VASP made r²SCAN+rVV10 single points on the same structures for 1099 steps of smaller fragments without spin. Its barriers differed from our DFT code's by a mean 0.004 eV (0.6% of their mean size), and by at most 0.03."], "outcome": "The top is a saddle that was converged on DFT's forces, with a negative curvature along its mode. DFT relaxations from its two sides gave the structures before and after it. Those could stop at 0.05 eV/Å, so either may be a shelf and no true minimum.", "top_above_the_reactants_eV": {"rev-vdW-DF2": 0.91, "r²SCAN+rVV10": 1.01, "optB88-vdW": 0.92, "RPBE": 0.74, "range": "0.27 eV, 30% of their mean size (0.10 eV without RPBE)"}, "reaction_energy_eV": {"rev-vdW-DF2": -0.14, "r²SCAN+rVV10": -0.23, "optB88-vdW": -0.08, "RPBE": -0.57, "range": "0.49 eV, 192% of their mean size (0.15 eV without RPBE)", "signs": "agree"}, "rates": {"about": "By transition-state theory, at kT/h over the highest in free energy of the top and the two sides, with no tunnelling, diffusion or count of equivalent paths. Where two fragments meet, a constant is per site, and is to be multiplied by both coverages. The adsorbate's atoms vibrate harmonically on a rigid slab, with imaginary modes and those under 50 cm⁻¹ raised to that, which understates the entropy of what is loosely bound.", "°C": [200, 300, 400], "forward": {"rev-vdW-DF2_zero_point_change_to_the_top_eV": -0.09, "rev-vdW-DF2_prefactor_over_the_top_at_300_°C_per_s": "6.2e+13", "log10_rate_constant_per_s": {"rev-vdW-DF2": [4.9, 6.5, 7.7], "r²SCAN+rVV10": [3.8, 5.7, 7.0], "optB88-vdW": [4.8, 6.4, 7.6], "RPBE": [6.7, 8.0, 8.9], "range": [2.9, 2.3, 1.9], "range_without_RPBE": [1.1, 0.8, 0.7]}}, "backward": {"rev-vdW-DF2_zero_point_change_to_the_top_eV": -0.08, "rev-vdW-DF2_prefactor_over_the_top_at_300_°C_per_s": "3.8e+12", "log10_rate_constant_per_s": {"rev-vdW-DF2": [2.2, 4.1, 5.4], "r²SCAN+rVV10": [0.2, 2.4, 3.9], "optB88-vdW": [2.7, 4.5, 5.8], "RPBE": [-0.6, 1.7, 3.4], "range": [3.3, 2.8, 2.4], "range_without_RPBE": [2.5, 2.1, 1.9]}}}, "in_rev-vdW-DF2": {"apart": {"SiHCH2CHCH2*": "C to 1 Co and 1 Si; C to 1 Si; Si to 1 Co and 2 Si", "SiCH2CHCH2*": "Si to 3 Co and 4 Si", "H*": "H to 1 Co and 1 Si"}, "along_the_path": {"before": {"eV_against_the_top_on_the_structures_mesh": -0.82, "parting_Si9–H10_Å": 1.5, "bonded": "Si to 1 Co and 2 Si"}, "top": {"eV_against_the_top_on_the_structures_mesh": 0.0, "parting_Si9–H10_Å": 1.94, "bonded": "C to 1 Si; Si to 1 Co and 2 Si; H to 1 Si"}, "after": {"eV_against_the_top_on_the_structures_mesh": -0.43, "parting_Si9–H10_Å": 2.91, "bonded": "C to 1 Si; Si to 1 Co and 2 Si; H to 1 Co and 1 Si"}}, "at_the_top": {"bonds_to_the_slab_Å": {"C1–Si(s)": [2.12], "Si9–Co(s)": [2.26], "Si9–Si(s)": [2.41, 2.45], "H10–Si(s)": [1.75]}, "own_bonds_Å": {"C1–C4": 1.41, "C4–C6": 1.44, "C6–Si9": 2.0}, "bader_charge_e": -0.34, "bader_charges_e": {"C1": -0.37, "C4": -0.02, "C6": -0.5, "Si9": 0.7}, "work_function_eV": {"clean": 5.15, "with_it": 4.2}, "d_band_centre_of_the_bonded_atoms_when_clean_eV": -1.26, "largest_move_of_a_slab_atom_Å": 0.11, "wavenumbers_cm-1": "927i 77 92 126 182 207 231 256 328 425 508 526 731 759 876 903 978 995 1007 1197 1205 1224 1357 1418 1469 2975 2997 3025 3051 3079", "structure_Å": "C1 0.00 0.00 2.16; H2 -1.09 -0.15 2.15; H3 0.58 -0.89 2.42; C4 0.47 1.23 2.65; H5 -0.17 2.11 2.51; C6 1.81 1.46 3.12; H7 2.31 0.59 3.57; H8 1.95 2.37 3.72; Si9 2.89 1.80 1.46; H10 3.46 3.62 1.10; Si(s) 0.24 0.24 0.08; Co(s) 2.12 1.37 -0.62; Si(s) 2.13 3.58 -0.04; Si(s) 4.13 0.27 0.06"}}, "run_times": ["a search for a fragment's poses with the learned potential PET-MAD (118 atoms): 852 s on 16 vCPUs (AMD EPYC).", "a search for a step's saddles with the learned potential PET-MAD (118 atoms): 1,811 s on 16 vCPUs (AMD EPYC).", "rev-vdW-DF2 search for a saddle and its ends in our DFT code, with the learned potential PET-MAD choosing the steps, 2 runs (118 atoms): 722 to 787 s each on 16 vCPUs (AMD EPYC).", "rev-vdW-DF2 relaxation of a slab in our DFT code (108 atoms): 32 s on 16 vCPUs (AMD EPYC).", "rev-vdW-DF2 single point on a slab in our DFT code, with a search for lower electronic states, 3 runs (108 to 118 atoms): 19 to 477 s each on 16 vCPUs (AMD EPYC).", "r²SCAN+rVV10 single point on a slab in our DFT code, with a search for lower electronic states, 2 runs (108 to 118 atoms): 115 to 255 s each on 16 vCPUs (AMD EPYC).", "optB88-vdW single point on a slab in our DFT code, with a search for lower electronic states, 2 runs (108 to 118 atoms): 45 to 91 s each on 16 vCPUs (AMD EPYC).", "RPBE single point on a slab in our DFT code, with a search for lower electronic states, 2 runs (108 to 118 atoms): 34 to 76 s each on 16 vCPUs (AMD EPYC, Intel Xeon).", "searches for saddles and their ends with a learned potential, and not DFT (118 atoms): 35 s on one shared H100.", "rev-vdW-DF2 force constants of an adsorbate by finite differences in our DFT code, 2 runs (118 atoms): 661 to 667 s each on 16 vCPUs (AMD EPYC)."]}